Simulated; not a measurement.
{"formula": "MgCdTe2", "space_group": "Pmn2_1", "property": "point defect", "of": {"defect": "Te vacancy", "site": ["Te", "2a", 0, 0.4134, 0.8768]}, "method": {"name": "DD-RSH-CAM supercell at one k-point, with the atoms held where r²SCAN+rVV10 left them after a search in PBEsol, and corrected for its size", "program": "VASP 6.6.1, with our DFT code for the band gap and the permittivities, and pydefect 0.10.1 for the correction", "known_error": "Seven anion vacancies' levels were 0.2 eV from measured ones on average."}, "notes": ["Charges from +2 to −4 were calculated, in a supercell of 48 atoms whose images lie 10.9 Å apart. There, at one mean-value k-point, away from Γ, VASP relaxed 20 defect structures with PBEsol, and then, with r²SCAN+rVV10, the best at each charge that the defect held. A relaxation stops, often at its first step in the second functional, once it is predicted to gain under 4 meV more in the first or 8 meV in the second, and that gain is counted. One that runs out of steps may have up to 50 meV left. The size correction (after Kumagai and Oba) uses a static permittivity of 8.4 to 8.8 by axis. Of two sites it is on the one that is lowest at a charge of +2, by 0.25 eV in PBEsol. Its other charges were started only there, and on another site its levels may differ.", "VASP then ran DD-RSH-CAM on six of the defect's structures and on the perfect cell, with the atoms held. Those are the states that were stable in r²SCAN or might become so, and the hybrid hasn't tested any other charge. The valence-band top is the perfect cell's highest level, moved by r²SCAN's step from its k-point to the true top, and the gap of 2.9 eV is DD-RSH-CAM's by our DFT code. These values leave out spin–orbit coupling, which narrows the ground state's gap by 0.22 eV. DD-RSH-CAM's share of exact exchange falls from 100% at short range to 17% at long range, which is the inverse of the crystal's electronic permittivity, and is half way between at 0.4 Å.", "Only the nearest neighbours are listed, so longer bonds may be left out.", "The remaining notes are on the crystal's structure and ground state.", "The gap in r²SCAN+rVV10 is typically 20 to 30% too narrow, by our tests.", "With spin–orbit coupling a gap in r²SCAN+rVV10 is usually too narrow, so it needn't be nearer the real one than the gap without."], "caution": "Some of these results are doubtful; see the notes after them.", "structure": {"cell": {"a": 4.587, "b": 7.908, "c": 7.498}, "sites": [["Mg", "2a", 0, 0.0815, 0], ["Cd", "2a", 0, 0.4142, 0.4996], ["Te", "2a", 0, 0.0777, 0.372], ["Te", "2a", 0, 0.4134, 0.8768]], "relaxed_in": "r²SCAN+rVV10", "starting_structure": "a calculated one from the Alexandria database"}, "values": {"host_band_gap_eV": 2.91, "stable_charges": [2, 0, -2], "further_charges_may_be_stable": true, "transition_levels": [{"charges": "+2/0", "above_valence_band_eV": 1.41, "below_conduction_band_eV": 1.5}, {"charges": "0/-2", "above_valence_band_eV": 2.4, "below_conduction_band_eV": 0.5}]}, "ground_state": {"method": "r²SCAN+rVV10", "program": "our DFT code", "energy_above_hull_meV_per_atom": 3, "magnetic_order": "none"}, "notes_on_the_results": {"notes": ["As the Fermi level rises through the gap, the defect's charge goes from +2 to 0, then −2. (+2/0) lies 1.41 eV above the valence-band top and 1.50 eV below the conduction-band bottom. It takes more than one electron at once (negative U), and there the charge +1 lies 0.44 eV higher. (0/−2) lies 2.40 eV above the valence-band top and 0.50 eV below the conduction-band bottom. It takes more than one electron at once, but there the charge −1 lies 0.04 eV higher, so near that a negative U isn't shown.", "Counting from the valence-band top, the study from r²SCAN+rVV10's energies, in HSE06's gap of 2.4 eV, has (+2/0) at 0.96 eV; (0/−2) at 1.97 eV. That puts (+2/0) 1.39 eV and (0/−2) 0.38 eV below HSE06's conduction-band bottom.", "At a charge of +2, its nearest Mg (at first 2.78 Å away) moves about 0.65 Å outwards, and its 3 nearest Cd (at first 2.82 Å away) move about 0.7 Å outwards. At a charge of 0, its nearest Mg (at first 2.78 Å away) moves about 0.05 Å inwards, and its 3 nearest Cd (at first 2.82 Å away) move by up to 0.8 Å outwards and 0.8 Å inwards. At a charge of −2, one Cd atom nearby moves 1.3 Å towards the site, and then has 1 Cd at 2.78 Å and 2 Te at 3.01 Å, while one other Cd atom moves 1.2 Å towards the site.", "Another form of this crystal is 1 meV per atom lower, so this one may be unstable to a distortion that this supercell can't hold."]}, "run_times": {"this_property": ["Our DFT code, r²SCAN DFPT permittivity and Born charges with their ground state (8 atoms, 54 k-points, further k-points of its own for the field's response): 40 s on 16 vCPUs (AMD EPYC).", "Our DFT code, RPA@r²SCAN dielectric matrix at one q-point with its ground state (8 atoms, 2 k-points, 1,135 empty bands, 150 eV screening cutoff): 23 s on 16 vCPUs (AMD EPYC).", "Our DFT code, DD-RSH-CAM single point (8 atoms, 45 k-points): 58 s on 16 vCPUs (AMD EPYC).", "Our DFT code, DD-RSH-CAM's screened stand-in single point with band energies (8 atoms, 45 k-points, bands at 2 k-points): 79 s on 16 vCPUs (AMD EPYC).", "Our DFT code, r²SCAN single point, 2 runs (8 atoms): 7 s (45 k-points) and 14 s (144 k-points) on 4 vCPUs (AMD EPYC).", "Our DFT code, r²SCAN single point with band energies, 2 runs (8 atoms, 45 k-points): 6 s (bands at 4 k-points) and 11 s (bands at 48 k-points) on 4 vCPUs (AMD EPYC).", "Our DFT code, HSE06 single point with band energies (8 atoms, 45 k-points, bands at 2 k-points): 65 s on 16 vCPUs (AMD EPYC).", "Our DFT code, r²SCAN single point with band energies (8 atoms, 72 k-points, bands at 4 k-points): 13 s on 4 vCPUs (AMD EPYC).", "Our DFT code, r²SCAN DFPT Γ-point phonons, permittivity and Born charges with their ground state (8 atoms, 54 k-points, further k-points of its own for the field's response): 58 s on 16 vCPUs (AMD EPYC).", "pydefect, finite-size charge corrections, 28 runs: 2 to 3 s each on 4 vCPUs, summing to 65 s.", "Its runs, timed or not, include those on the perfect crystal, and the semilocal search for the defect's structures."]}}